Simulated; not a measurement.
{"formula": "V3OF11", "space_group": "Pc", "property": "orbital make-up of the electronic states", "method": {"name": "r²SCAN+U+rVV10 (U = 1 eV on V), with Löwdin's projections of the states", "program": "our DFT code", "known_error": "In our tests on eleven compounds of Cr to Ni, VASP's U, which acts on other orbitals than our DFT code's, gave the d states 1 to 9 points more of the valence edge, in one made the lowest empty state another band's, and moved the d states' centre up by up to 0.4 eV and the anion's p down by up to 0.6 in the five where those were compared, while another choice of orbitals often changes a share by 10 to 60% of itself."}, "notes": ["Our DFT code projects the states on free atoms' orbitals, made orthogonal by Löwdin's method, and our own script averages over energy, so counts and shares are approximate.", "A shell's centre is the mean energy of the middle 80% of its filled states, over all its element's atoms, and its marks are the means around their 10% and 90% points. Its count includes its share of the bonds, so a formally empty shell has one too.", "What a shell has below the lowest energy that is counted, as in the 2s bands of N, O and F, is left out, so its count can be short.", "Energies are from the valence-band top, and states are counted down to −12 eV. A shell may have gaps between its marks, so its centre is a mean and needn't be a level. Weight in a distant band can pull a mark far out, and the centre too.", "The U lowers the filled states of the shell that it acts on and raises the empty ones, so these figures depend on its size.", "The shares of the highest filled and the lowest empty state are means over any states that are degenerate with them. Those within 0.3 eV can differ, since a flatter band nearby can outweigh that state.", "The rest of the states lies in shells that aren't named, such as most elements' outer s, or in no orbital, as between the atoms. Most metals' empty p shells aren't projected on, so their neighbours' counts and shares take in part of that weight.", "The remaining notes are on the crystal's structure and ground state.", "In our tests on five chlorides and bromides, the gap in r²SCAN with a U was up to 1.5 eV too narrow. We have tested no fluoride, whose gap may be several eV too narrow.", "r²SCAN+U+rVV10 can choose the wrong magnetic order, or give one to a crystal that really has none.", "A U can give moments to a compound with one d electron that really has none, as it does the metal SrVO₃, and VO₂, whose ions really pair."], "caution": "The crystal's structure or ground state is in some doubt; see the notes after the results.", "structure": {"cell": {"a": 13.87, "b": 4.945, "c": 5.35, "beta": 98.39}, "sites": [["V", "2a", 0, 0.2336, 0], ["V", "2a", 0.3307, 0.2502, 0.5925], ["V", "2a", 0.6643, 0.25, 0.2593], ["O", "2a", 0.0308, 0.0612, 0.2543], ["F", "2a", 0.1101, 0.3669, 0.9379], ["F", "2a", 0.2131, 0.1273, 0.5716], ["F", "2a", 0.2955, 0.4397, 0.2774], ["F", "2a", 0.3654, 0.0604, 0.9069], ["F", "2a", 0.448, 0.3742, 0.6117], ["F", "2a", 0.5467, 0.1265, 0.2379], ["F", "2a", 0.6296, 0.4397, 0.944], ["F", "2a", 0.699, 0.0607, 0.5737], ["F", "2a", 0.7818, 0.372, 0.2781], ["F", "2a", 0.8819, 0.1265, 0.8973], ["F", "2a", 0.9608, 0.4548, 0.6182]], "relaxed_in": "r²SCAN+U+rVV10 (U = 1 eV on V)", "starting_structure": "a calculated one from the Materials Project"}, "values": {"filled_shells": {"V 3d": {"electrons_per_atom": 2.7, "centre_eV": -4.05, "lower_mark_eV": -5.9, "upper_mark_eV": -0.1}, "O 2p": {"electrons_per_atom": 4.5, "centre_eV": -3.25, "lower_mark_eV": -5.4, "upper_mark_eV": -1.6}, "F 2p": {"electrons_per_atom": 5.5, "centre_eV": -3.72, "lower_mark_eV": -5.5, "upper_mark_eV": -2.4}}, "shares_within_0.3_eV_of_the_valence_band_top_percent": {"V 3d": 76, "F 2p": 22, "the rest": 2}, "shares_within_0.3_eV_of_the_conduction_band_bottom_percent": {"V 3d": 76, "F 2p": 20, "O 2p": 2, "the rest": 2}, "shares_of_the_highest_filled_state_percent": {"V 3d": 74, "F 2p": 24, "the rest": 2}, "shares_of_the_lowest_empty_state_percent": {"V 3d": 73, "O 2p": 16, "F 2p": 8, "the rest": 3}}, "ground_state": {"method": "r²SCAN+U+rVV10", "program": "our DFT code", "energy_above_hull_meV_per_atom": 2, "magnetic_order": "antiferromagnetic"}, "notes_on_the_results": {"notes": ["The remaining notes are on the crystal's structure and ground state.", "The electrons with a U may settle in several states, and this is the lowest that a search found in this cell."]}, "run_times": {"this_property": ["Our DFT code, r²SCAN+U+rVV10 single point with density of states (30 atoms, 75 k-points, 484-point k-mesh for the density of states, spin-polarised): 6.7 min on 16 vCPUs (AMD EPYC)."]}}